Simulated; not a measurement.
{"formula": "CuCd2(PO4)2", "space_group": "P-1", "property": "electric field gradients and quadrupole couplings", "method": {"name": "r²SCAN+U (U = 3 eV on Cu)", "program": "dft", "known_error": "In our tests on 74 crystals, none a known magnet or with a U, 83 quadrupole couplings lay typically 10% from the measured ones, but small ones can be far off, and in four salts with nearly degenerate d orbitals Fe's Mössbauer splittings were mostly 1.6 to 3 times too large."}, "notes": ["The gradients are for atoms at rest. Vzz is the tensor's principal value of largest size. A coupling is the size of eQVzz/h, for the isotope's tabulated quadrupole moment Q (Stone, IAEA, INDC(NDS)-0833, 2021). A site's number counts its element's sites in the structure's order.", "The gradients are those of the magnetic state, whose order, uneven filling of the orbitals or slight distortion can give a site a gradient or an asymmetry that the structure's symmetry forbids. Where it makes a site's atoms differ, the largest is given. An NQR line leaves out the hyperfine field of that order, which would split it.", "The remaining notes are on the crystal's structure and ground state.", "In our tests on ten oxides and oxychlorides of divalent Cu, the gap in r²SCAN with a U missed measured ones by 0.4 eV on average, and was from 1.0 too narrow to 0.4 too wide.", "r²SCAN+U can choose the wrong magnetic order, or give one to a crystal that really has none."], "caution": "Some of these results are doubtful; see the notes after them.", "structure": {"cell": {"a": 4.787, "b": 5.613, "c": 6.75, "alpha": 74.46, "beta": 86.45, "gamma": 70.13}, "sites": [["Cu", "1a", 0, 0, 0], ["Cd", "2i", 0.2958, 0.2812, 0.3103], ["P", "2i", 0.3726, 0.3175, 0.7873], ["O", "2i", 0.2043, 0.6033, 0.6769], ["O", "2i", 0.2304, 0.2242, 0.9934], ["O", "2i", 0.309, 0.694, 0.1632], ["O", "2i", 0.3788, 0.1332, 0.6526]], "relaxed_in": "r²SCAN+U (U = 3 eV on Cu)", "starting_structure": "a measured one from the Crystallography Open Database"}, "values": {"sites": {"Cu": {"Vzz_1e21_V_per_m2": -10.4, "asymmetry": 0.09, "Vzz_axis": "at 87° to its shortest bond (to O)", "isotope": "63Cu", "quadrupole_coupling_size_MHz": 55.1, "highest_NQR_line_MHz": 27.6}, "Cd": {"Vzz_1e21_V_per_m2": 6.51, "asymmetry": 0.85}, "P": {"Vzz_1e21_V_per_m2": -1.53, "asymmetry": 0.58}, "O1": {"Vzz_1e21_V_per_m2": 7.65, "asymmetry": 0.75, "isotope": "17O", "quadrupole_coupling_size_MHz": 4.73, "highest_NQR_line_MHz": 1.31}, "O2": {"Vzz_1e21_V_per_m2": -9.29, "asymmetry": 0.96, "isotope": "17O", "quadrupole_coupling_size_MHz": 5.75, "highest_NQR_line_MHz": 1.53}, "O3": {"Vzz_1e21_V_per_m2": 8.21, "asymmetry": 0.99, "isotope": "17O", "quadrupole_coupling_size_MHz": 5.08, "highest_NQR_line_MHz": 1.35}, "O4": {"Vzz_1e21_V_per_m2": 8.56, "asymmetry": 0.54, "isotope": "17O", "quadrupole_coupling_size_MHz": 5.3, "highest_NQR_line_MHz": 1.51}}}, "ground_state": {"method": "r²SCAN+U", "program": "dft", "energy_above_hull_meV_per_atom": 0, "magnetic_order": "antiferromagnetic", "kind_of_order_is_decided_in_this_method": false}, "notes_on_the_results": {"notes": ["By Löwdin's projections, Cu's d orbitals hold 9.25 electrons, and dxy + dx²−y² − (dxz + dyz)/2 − dz² is −0.66, with z along the axis of Vzz. These counts move charge from anions to cations, so they compare only between sites with like neighbours, and to about 0.03 electron. A positive imbalance makes Vzz more positive, but uneven p orbitals, which aren't counted, often outweigh it.", "Where the asymmetry is near 1, Vzz's sign and axis say little.", "The remaining notes are on the crystal's structure and ground state.", "The magnetic order is undecided, since the lowest states are too close to rank with confidence.", "The gap depends on the order: in r²SCAN+U and on the same k-points, another state, with a net moment of 1.0 μB per formula unit, has a gap that is 0.09 eV narrower.", "The electrons with a U may settle in several states, and this is the lowest that a search found in this cell."]}, "run_times": {"this_property": ["r²SCAN+U single point with electric field gradients (26 atoms, 120 k-points, spin-polarised): 49 s on 16 vCPUs (AMD EPYC).", "r²SCAN+U single point (26 atoms, 120 k-points, spin-polarised): 70 s on 16 vCPUs (AMD EPYC).", "Together these used 32 vCPU-minutes."]}}